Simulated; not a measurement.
{"step": "HI* + F* → HF* + I*", "face": "Mo(110)", "about": "Part of a network of reactions for the thermal atomic layer deposition of Mo on itself. The slab was cut from the crystal at rev-vdW-DF2's lattice (a = 3.149 Å), and is 6.7 Å thick, with its lowest 50% of atoms held. In rev-vdW-DF2's tests of this slab with Cl, CO and an adatom, a finer k-mesh than the energies' moved an energy of adsorption by up to 0.03 eV (1.5%), a wider cell (where the site was the same) by 0.02 eV (0.8%), and more held layers by 0.02 eV (0.9%), where the percentages are of those energies' mean size. ", "method": "Plane-wave PAW DFT in our DFT code. rev-vdW-DF2 made the structures and vibrations, from starts that learned potentials proposed, and r²SCAN+rVV10, optB88-vdW and RPBE are single points on those structures. optB88-vdW is close kin to rev-vdW-DF2, so their agreement shows little, and RPBE has no dispersion, so it binds large fragments too weakly. A star marks what is adsorbed. Each fragment is alone in its cell on a clean face, where a film that grows is crowded and rough. Energies are electronic, with no zero-point energy unless they say so. The slab is Mo64, with its lowest 32 atoms held, in a cell of 1.12 nm² by 25 Å, with a dipole correction. Its k-mesh is 2×2 shifted for structures and 3×3 for energies, which are extrapolated from a Gaussian smearing of 0.2 eV. Each energy had a search for lower electronic states. rev-vdW-DF2's also tested for a magnet, and the other methods have spin only where it found one. Wavenumbers are with the slab held still, so by the reduced mass the stretch of a bond to one of its atoms is too low, by up to about half where that atom is much the lighter. Reactants and products are each at their lowest found, and apart, from runs that aren't among those timed here. Atoms count as bonded within 1.22 times the sum of their covalent radii plus 0.1 Å, and hollows of different stacking aren't told apart.", "search": "The learned potential PET-MAD began 36 scans and 80 guesses with the bonds half made, and refined the lowest. Another learned potential climbed from 32 copies of the lowest tops. DFT tried 3 of the lowest paths, and a lower one may exist. Moves between sites and conformers are taken to be faster than the step. One calculator jumped between all these structures, which is the likely cause of any warning on its trajectory's energy.", "known_errors": ["Against 15 barriers of small molecules on Ru, Rh, Ir and NiAl, derived from measurements (three are those of functionals that match molecular beams, one of them RPBE), the mean absolute error was 0.41 eV (46% of the mean size) in rev-vdW-DF2, 0.50 (55%) in r²SCAN+rVV10, 0.35 (39%) in optB88-vdW and 0.16 (18%) in RPBE. On average rev-vdW-DF2 put the 7 from the gas 0.56 eV (77%) too low, the 5 splittings on the surface 0.29 eV (31%) too low and the 3 recombinations 0.28 eV (22%) too high. In rev-vdW-DF2, 29 differences between them of over 0.2 eV (0.87 on average) were 58% off, and 86% had the right sign. So rev-vdW-DF2 missed our pass mark (0.2 eV and 25%, with differences under 50% off and 85% right in sign). RPBE met it. Trends between faces are barely tested. No measured case had a halogen, a precursor or a large ligand, or was on Mo or a silicide.", "A random 162 steps were searched again on PET-MAD alone, about three times as hard and from another seed. In rev-vdW-DF2 its top was over 0.1 eV lower (about 14% of a typical barrier) in 24, and that much higher in 11. Only 10 of the lower ones were converged saddles that lead to the products, and those were at most 0.5 eV lower.", "As a test of the program alone, VASP made r²SCAN+rVV10 single points on the same structures for 1099 steps of smaller fragments without spin. Its barriers differed from our DFT code's by a mean 0.004 eV (0.6% of their mean size), and by at most 0.03."], "outcome": "The top is a saddle that was converged on DFT's forces, with a negative curvature along its mode. DFT relaxations from its two sides gave the structures before and after it. Those could stop at 0.05 eV/Å, so either may be a shelf and no true minimum.", "top_above_the_reactants_eV": {"rev-vdW-DF2": 0.04, "r²SCAN+rVV10": 0.07, "optB88-vdW": 0.05, "RPBE": 0.06, "range": "0.03 eV, of values near zero (0.03 eV without RPBE)"}, "reaction_energy_eV": {"rev-vdW-DF2": -0.76, "r²SCAN+rVV10": -0.79, "optB88-vdW": -0.7, "RPBE": -0.91, "range": "0.21 eV, 27% of their mean size (0.09 eV without RPBE)", "signs": "agree"}, "rates": {"about": "By transition-state theory, at kT/h over the highest in free energy of the top and the two sides, with no tunnelling, diffusion or count of equivalent paths. Where two fragments meet, a constant is per site, and is to be multiplied by both coverages. The adsorbate's atoms vibrate harmonically on a rigid slab, with imaginary modes and those under 50 cm⁻¹ raised to that, which understates the entropy of what is loosely bound.", "°C": [200, 300, 400], "forward": {"rev-vdW-DF2_zero_point_change_to_the_top_eV": -0.01, "rev-vdW-DF2_prefactor_over_the_top_at_300_°C_per_s": "4.6e+12", "log10_rate_constant_per_s": {"rev-vdW-DF2": [12.3, 12.4, 12.4], "r²SCAN+rVV10": [12.0, 12.1, 12.2], "optB88-vdW": [12.2, 12.3, 12.3], "RPBE": [12.0, 12.2, 12.2], "range": [0.3, 0.3, 0.2], "range_without_RPBE": [0.3, 0.3, 0.2]}}, "backward": {"rev-vdW-DF2_zero_point_change_to_the_top_eV": -0.08, "rev-vdW-DF2_prefactor_over_the_top_at_300_°C_per_s": "5.6e+11", "log10_rate_constant_per_s": {"rev-vdW-DF2": [4.0, 5.3, 6.3], "r²SCAN+rVV10": [3.5, 4.9, 5.9], "optB88-vdW": [4.5, 5.8, 6.7], "RPBE": [2.2, 3.9, 5.0], "range": [2.3, 1.9, 1.7], "range_without_RPBE": [1.0, 0.9, 0.8]}}}, "in_rev-vdW-DF2": {"apart": {"HI*": "I to 2 Mo", "F*": "F to 3 Mo", "HF*": "F to 1 Mo", "I*": "I to 3 Mo"}, "along_the_path": {"before": {"eV_against_the_top_on_the_structures_mesh": -0.08, "parting_I1–H2_Å": 1.72, "forming_H2–F3_Å": 2.44, "bonded": "I to 2 Mo; F to 2 Mo"}, "top": {"eV_against_the_top_on_the_structures_mesh": 0.0, "parting_I1–H2_Å": 1.73, "forming_H2–F3_Å": 1.57, "bonded": "I to 2 Mo; F to 2 Mo"}, "after": {"eV_against_the_top_on_the_structures_mesh": -0.78, "parting_I1–H2_Å": 3.2, "forming_H2–F3_Å": 0.98, "bonded": "I to 3 Mo; F to 1 Mo"}}, "at_the_top": {"bonds_to_the_slab_Å": {"I1–Mo(s)": [2.88, 2.89], "F3–Mo(s)": [2.22, 2.26]}, "own_bonds_Å": {"I1–H2": 1.73}, "bader_charge_e": -0.66, "bader_charges_e": {"I1": -0.07, "H2": 0.14, "F3": -0.73}, "work_function_eV": {"clean": 4.84, "with_it": 4.39}, "d_band_centre_of_the_bonded_atoms_when_clean_eV": -0.21, "largest_move_of_a_slab_atom_Å": 0.11, "wavenumbers_cm-1": "376i 54 55 96 154 258 404 582 1516", "structure_Å": "I1 0.00 0.00 2.54; H2 -0.38 1.68 2.68; F3 -0.72 2.92 1.78; Mo(s) -1.34 0.08 -0.01; Mo(s) 1.48 0.07 0.07; Mo(s) -2.20 2.76 0.08; Mo(s) 0.60 2.68 0.01"}}, "run_times": ["a search for a fragment's poses with the learned potential PET-MAD (66 atoms): 102 s on 16 vCPUs (AMD EPYC).", "a search for a step's saddles with the learned potential PET-MAD (67 atoms): 2,453 s on 16 vCPUs (AMD EPYC).", "rev-vdW-DF2 search for a saddle and its ends in our DFT code, with the learned potential PET-MAD choosing the steps, 2 runs (67 atoms): 509 to 2,122 s each on 16 vCPUs (AMD EPYC).", "rev-vdW-DF2 relaxation of a slab in our DFT code (64 atoms): 29 s on 16 vCPUs (AMD EPYC).", "rev-vdW-DF2 single point on a slab in our DFT code, with a search for lower electronic states, 3 runs (64 to 67 atoms): 20 to 435 s each on 16 vCPUs (AMD EPYC).", "r²SCAN+rVV10 single point on a slab in our DFT code, with a search for lower electronic states, 2 runs (64 to 67 atoms): 166 to 304 s each on 16 vCPUs (AMD EPYC).", "optB88-vdW single point on a slab in our DFT code, with a search for lower electronic states, 2 runs (64 to 67 atoms): 41 to 67 s each on 16 vCPUs (AMD EPYC).", "RPBE single point on a slab in our DFT code, with a search for lower electronic states, 2 runs (64 to 67 atoms): 45 to 67 s each on 16 vCPUs (AMD EPYC).", "searches for saddles and their ends with a learned potential, and not DFT (67 atoms): 33 s on one shared H100.", "rev-vdW-DF2 force constants of an adsorbate by finite differences in our DFT code (67 atoms): 406 s on 16 vCPUs (AMD EPYC)."]}